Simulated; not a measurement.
{"formula": "Er2FeC4", "space_group": "Ibam", "property": "orbital make-up of the electronic states", "method": {"name": "r²SCAN, with Löwdin's projections of the states", "program": "our DFT code", "known_error": "In our tests on 61 crystals, our DFT code and VASP agreed within 0.05 eV on a centre and 1 point on a share nine times in ten, but another choice of orbitals often changes a share by 10 to 60% of itself, and typically moves a centre by 0.1 eV, or by 0.3 for an early metal's d and 0.7 for a metal's p."}, "notes": ["Our DFT code projects the states on free atoms' orbitals, made orthogonal by Löwdin's method, and our own script averages over energy, so counts and shares are approximate.", "A shell's centre is the mean energy of the middle 80% of its filled states, over all its element's atoms, and its marks are the means around their 10% and 90% points. Its count includes its share of the bonds, so a formally empty shell has one too.", "Energies are from the Fermi level, and states are counted down to −12 eV, or −17 for Er 5d and C 2p. A shell may have gaps between its marks, so its centre is a mean and needn't be a level. Weight in a distant band can pull a mark far out, and the centre too.", "Densities of states are of both spins, and are converged to about 5%, except beside narrow peaks and in dips. Those at the Fermi level are averaged over about 0.1 eV, so beside a steep edge they take in its tail.", "The rest of the states lies in shells that aren't named, such as most elements' outer s, or in no orbital, as between the atoms. Most metals' empty p shells aren't projected on, so their neighbours' counts and shares take in part of that weight.", "The d shell of Er is wide enough to take in part of the neighbours' states, so its weight in the filled states and at the Fermi level can be too high.", "The remaining notes are on the crystal's structure and ground state.", "Er is calculated as trivalent, with its 4f electrons held in the core, so their moment and levels are left out. Its PAW file is pslibrary's, regenerated with an added f projector that was set by agreement with VASP."], "caution": "The crystal's structure or ground state is in some doubt; see the notes after the results.", "values": {"filled_shells": {"Er 5d": {"electrons_per_atom": 1.9, "centre_eV": -3.96, "lower_mark_eV": -11.3, "upper_mark_eV": -0.9}, "Fe 3d": {"electrons_per_atom": 6.8, "centre_eV": -2.16, "lower_mark_eV": -5.9, "upper_mark_eV": -0.7}, "C 2p": {"electrons_per_atom": 3.2, "centre_eV": -4.84, "lower_mark_eV": -9.8, "upper_mark_eV": -1.3}}, "states_at_the_fermi_level_per_eV_per_atom": 0.025, "mean_states_per_eV_per_atom_in_ranges_from_the_fermi_level": {"−1.5 to 0 eV": 0.51, "−0.3 to 0 eV": 0.11, "0 to 0.3 eV": 0.032, "0 to 1.5 eV": 0.3}, "shares_at_the_fermi_level_percent": {"Fe 3d": 39, "C 2p": 33, "Er 5d": 24, "the rest": 4}, "states_at_the_fermi_level_per_eV_per_atom_of_its_element": {"Er 5d": 0.021, "Fe 3d": 0.067, "C 2p": 0.014}}, "structure": {"cell": {"a": 7.424, "b": 9.462, "c": 4.958}, "sites": [["Er", "8j", 0.1562, 0.3556, 0], ["Fe", "4a", 0, 0, 0.25], ["C", "8j", 0.161, 0.6294, 0], ["C", "8j", 0.1665, 0.078, 0]], "relaxed_in": "r²SCAN", "starting_structure": "a calculated one from the Materials Project"}, "ground_state": {"method": "r²SCAN", "program": "our DFT code", "energy_above_hull_meV_per_atom": 0, "magnetic_order_without_4f_moments": "antiferromagnetic"}, "notes_on_the_results": {"notes": ["Within 1.5 eV of the Fermi level the density of states, per eV and atom and averaged over about 0.1 eV, is highest (0.84) at −1.45 eV. It stays above half of that from −2.12 to −0.53 eV, which reaches beyond those 1.5 eV. Within 1.5 eV of the Fermi level it is lowest (0.019) at +0.05 eV.", "The remaining notes are on the crystal's structure and ground state.", "DFT often gives a metal weak moments, outside its 4f shells, that the real one lacks, so this one's may not be real."]}, "run_times": {"this_property": ["Our DFT code, r²SCAN single point with density of states (28 atoms, 192 k-points, 1,350-point k-mesh for the density of states, spin-polarised): 3.5 min on 16 vCPUs (AMD EPYC)."]}}